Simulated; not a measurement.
{"formula": "U2Co2Al", "space_group": "P4/mbm", "property": "surface energy and work function", "of": {"face": "(2 0 1)", "termination": "Co, with U at 0.30 Å beneath it as cut"}, "method": {"name": "r²SCAN on a slab", "program": "dft", "known_error": "In our r²SCAN tests on four faces of Fe and Ni, work functions were 0.25 to 1.0 eV too low, and Fe's mean surface energy matched measurement; other magnets' are untested."}, "notes": ["The slab was started in the crystal's magnetic order, and no other was tried at the face.", "Its f electrons can settle in other orbitals than the crystal's, which isn't checked directly. In our tests that moved a metal's surface energy by about 0.1 J/m², and made an oxide's far too high.", "The surface stress is rough: in our test on one face of a metal, it went from 0.8 to 1.9 N/m with the mesh and the thickness.", "The moments are sizes, for each element's outermost atoms, however deep those lie. Each is within a sphere whose radius is about 0.4 of its atom's shortest bond, so a change in that bond at the face changes the value by that alone.", "The cut breaks 17.4 U–Co (2.59 to 2.80 Å), 11.6 U–Al (3.14 Å), 5.8 Co–Al (2.66 Å) and 2.9 U–U (3.26 Å) bonds per nm², for the two new faces together.", "The slab is bare and stoichiometric. A learned potential (PET-OMat) chose its cut and starting positions, from which r²SCAN relaxed it. A reconstruction may have been missed, and no other thickness was tried.", "The values leave out spin–orbit coupling.", "The remaining notes are on the crystal's structure and ground state.", "r²SCAN puts the magnetic metals Cr, Fe and Co too low in energy beside many of their compounds, so one that has been made can seem unstable, most of all where that element is among its competing phases.", "A partly filled 5f shell has several states in r²SCAN, and a calculation can end in one that is up to 0.1 eV per atom above the lowest, with another gap and another ranking of the magnetic orders. In our tests, r²SCAN's volumes for metals with moments on uranium ran from 4% too small to 7% too large.", "DFT can miss strong correlation in the 5f bands of uranium, so the real states at the Fermi level may be quite different.", "r²SCAN can give a metal moments that are too large, or that the real one lacks, and can choose the wrong order."], "caution": "The crystal's structure or ground state is in some doubt; see the notes after the results.", "values": {"surface_energy_J_per_m2": 1.4, "work_function_eV": 3.11, "tensile_surface_stress_averaged_over_directions_N_per_m": 0.5, "outer_atoms_move_out_from_slab_middle_A": {"Co": -0.64}, "moment_within_spheres_of_topmost_atoms_μB": {"Co": 0.57, "U": 2.17}, "their_moment_within_spheres_in_the_crystal_μB": {"Co": 0.63, "U": 1.59}}, "structure": {"cell": {"a": 6.923, "c": 3.584}, "sites": [["U", "4g", 0.1665, 0.6665, 0], ["Co", "4h", 0.3572, 0.8572, 0.5], ["Al", "2b", 0, 0, 0.5]], "relaxed_in": "r²SCAN", "starting_structure": "a calculated one from the Materials Project", "slab": {"atoms": 50, "thickness_A": 12.4, "surface_cell": {"a": 6.92, "b": 9.96, "gamma": 90.0}}}, "ground_state": {"method": "r²SCAN", "program": "dft", "energy_above_hull_meV_per_atom": 118, "magnetic_order": "ferrimagnetic"}, "notes_on_the_results": {"notes": ["The remaining notes are on the crystal's structure and ground state.", "The ground state's moments on uranium are the spins alone, without the orbital moments that spin–orbit coupling brings. The real moments on uranium, and their order, may be quite different, and in many such metals they vanish.", "Spin–orbit coupling takes the ground state's density of states at the Fermi level from 0.82 to 1.12 per eV per atom. So large a change may come from a sharp peak, and is then unreliable."]}, "run_times": {"this_property": ["The learned potential PET-OMat, first guess at the structure, which DFT may not use (10 atoms): 15 s on 4 vCPUs (AMD EPYC).", "The learned potential PET-OMat, screening and relaxations of candidate slabs, 3 runs (at most 96 atoms): from 41 s (1 face) to 2.5 min (12 faces) on 16 vCPUs, summing to 4.2 min.", "r²SCAN relaxation in a fixed cell, 6 runs (spin-polarised, cell with vacuum): from 3.2 min (40 atoms, 33 k-points, 7 steps) to 8.9 min (50 atoms, 24 k-points, 6 steps) on 16 vCPUs, summing to 32 min.", "r²SCAN single point, 11 runs (spin-polarised): from 52 s (10 atoms, 1,280 k-points) to 6.7 min (60 atoms, 48 k-points, cell with vacuum) on 16 vCPUs, summing to 34 min.", "Together these used 19 vCPU-hours.", "These runs were for 6 cuts of its faces together."]}}